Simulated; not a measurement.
{"formula": "CsAgCu2Cl4", "space_group": "I222", "property": "refractive index and optical absorption", "method": {"name": "r²SCAN+rVV10 by independent particles, moved to HSE06's gap, without excitons, local fields, phonons or spin–orbit coupling", "program": "dft", "known_error": "In our tests on 54 crystals with direct gaps over 1.2 eV, it missed the refractive index measured below the gap by 3% on average, while Abbe numbers were about a quarter too high, and absorption near the edge was often only half the measured."}, "notes": ["The onsets share the error of HSE06's gap. In our tests on 80 compounds of Cu or Ag, HSE06 missed the measured gap by 0.35 eV on average, and was usually too narrow.", "The remaining notes are on the crystal's structure and ground state.", "r²SCAN binds monovalent Cu in halides too weakly against divalent Cu and the metal, by 0.3 to 0.5 eV for each Cu atom in our tests against measurement. So it makes the real CuCl, CuBr and CuI unstable, and halides with less Cu too stable.", "r²SCAN+rVV10 puts Cu's and Ag's filled d levels too high, so such a compound's gap is typically 1 to 2 eV too narrow, and can close."], "structure": {"cell": {"a": 6.465, "b": 8.04, "c": 8.448}, "sites": [["Cs", "2a", 0, 0, 0], ["Ag", "2c", 0, 0, 0.5], ["Cu", "4j", 0, 0.5, 0.154], ["Cl", "8k", 0.2484, 0.3287, 0.823]], "relaxed_in": "r²SCAN+rVV10", "starting_structure": "a calculated one from the Alexandria database"}, "values": {"refractive_index_at_long_wavelengths": 1.78, "electronic_permittivity": 3.18, "refractive_index_at_589_nm": 1.82, "refractive_index_at_589_nm_by_polarisation": {"along a": 1.83, "along b": 1.8, "along c": 1.83}, "birefringence_at_long_wavelengths": 0.03, "birefringence_at_589_nm": 0.031, "abbe_number": 30, "onset_of_direct_absorption_at_1_per_μm_eV": 4.43, "onset_above_band_gap_eV": 0.89, "onset_of_direct_absorption_at_10_per_μm_eV": 4.91, "direct_absorption_at_589_nm_per_μm": 0, "efficiency_of_an_ideal_solar_cell_0.5_μm_thick_by_direct_absorption_percent": 0.0}, "ground_state": {"method": "r²SCAN+rVV10", "program": "dft", "energy_above_hull_meV_per_atom": 60, "magnetic_order": "none"}, "notes_on_the_results": {"notes": ["Every transition is moved up by 1.36 eV, which makes the least direct gap 4.19 eV, as in HSE06. The band gap in HSE06 is 3.54 eV, and without phonons nothing is absorbed between the two.", "The transition across r²SCAN+rVV10's least direct gap, at Γ, is weak: its Kane energy 2|p|²/m is 0.03 eV, as a mean over polarisations (0.00 along a, 0.00 along b and 0.09 along c). The first transition at that point whose mean Kane energy is 1 eV or more lies 1.38 eV higher.", "Some polarisation reaches 1 per μm at 4.32 eV, and at 4.55 eV all of them do, a spread of 0.22 eV. By axis, it is first reached at 4.54 eV along a, 4.55 eV along b and 4.32 eV along c.", "Up to 11 eV, the mean ε₂, smoothed by 0.1 eV, has 5 peaks, of which the lowest in energy and the most prominent are 2.3 at 5.1 eV, 1.9 at 6.0 eV, 2.7 at 7.7 eV and 3.9 at 9.7 eV."]}, "run_times": {"this_property": ["HSE06 single point with band energies (8 atoms, 45 k-points, bands at 5 k-points): 17 s on 16 vCPUs (AMD EPYC).", "r²SCAN+rVV10 single point with independent-particle optics (8 atoms, 96 k-points, 48-point k-mesh for the optics, 87 bands, k·p interpolation between the k-points): 42 s on 4 vCPUs (Intel Xeon).", "r²SCAN+rVV10 single point with independent-particle optics (8 atoms, 96 k-points, 1 k-point for the optics, 18 empty bands): 36 s on 4 vCPUs (Intel Xeon).", "Together these used 9.7 vCPU-minutes."]}}